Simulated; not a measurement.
{"formula": "PrTbYb2S6", "space_group": "P2_1/m", "property": "lattice thermal conductivity", "of": {"temperature_K": 600}, "method": {"name": "the phonons' Boltzmann equation with three-phonon, four-phonon and isotope scattering but none by electrons or spins, and wave-like tunnelling between branches, on forces from r²SCAN+rVV10", "program": "Our DFT code, phono3py 4.13 and FourPhonon 1.3, with our own scripts for the force constants", "known_error": "In our test on six metals, against the lattice's part in published calculations that have the electrons' scattering, three came within 15% and three were about 2 to 4 times too high, and four carbides and nitrides that we checked for their high values were 4 to 9 times too high."}, "notes": ["The crystal is taken as perfectly ordered, and any mixing of its elements on one kind of site, as in a solid solution, would usually lower the conductivity, and greatly if their masses differ widely.", "The conductivity is a mean over directions, for the perfect lattice as it is at 0 K, whether or not that survives to this temperature.", "The force constants were fitted to the forces in 36 randomly displaced supercells, without the long-range forces of Born charges, which need a gap.", "The strongest bonds set the cubic forces' share, which says little of a loosely held atom.", "The carriers' medians are weighted by the heat that each mode carries, and that of the free path needn't be the product of the other two. These medians follow whichever modes still carry the heat, so more scattering can raise them.", "Branches are counted from the lowest at each wavevector.", "The phonons' mesh has 325 wavevectors, and a listed mode's share of the heat is that of all its equivalent wavevectors together. The modes nearest Γ also stand for the longer waves that the mesh misses, so their shares, and those of the lowest frequencies, depend on the mesh.", "Tunnelling between branches is in the conductivity, and is left out of the shares of the heat and of the medians.", "An element's sites are numbered in the order in which the structure lists them.", "The heat capacity and the diffusivity too are the vibrations' alone.", "The supercells' electrons are smeared by 0.2 eV, which weakens any anomaly that comes from the Fermi surface.", "Wavevectors q are in the reciprocal axes of the conventional cell.", "Our tests of these vibrations against measurement had no crystal with a partly filled 4f shell in the core.", "The values leave out spin–orbit coupling.", "The remaining notes are on the crystal's structure and ground state.", "Pr and Tb are calculated as trivalent, with their 4f electrons held in the core, so those moments and levels are left out. Their PAW files are pslibrary's, regenerated with an added f projector that was set by agreement with VASP.", "r²SCAN binds trivalent Yb too weakly, by about 0.6 eV for each Yb atom beyond its usual error, and divalent YbCl₂ by 0.4, in our tests against measurement. It also puts Yb's filled 4f levels too high, which narrows the gap of a compound of divalent Yb or closes it.", "r²SCAN+rVV10 can give a metal moments that are too large, or that the real one lacks, and can choose the wrong order."], "caution": "Some of these results are doubtful; see the notes after them.", "structure": {"cell": {"a": 10.901, "b": 3.971, "c": 11.274, "beta": 108.56}, "sites": [["Pr", "2e", 0.0537, 0.25, 0.1983], ["Tb", "2e", 0.681, 0.25, 0.0042], ["Yb", "2e", 0.161, 0.25, 0.584], ["Yb", "2e", 0.4451, 0.25, 0.3358], ["S", "2e", 0.1175, 0.25, 0.9613], ["S", "2e", 0.393, 0.25, 0.555], ["S", "2e", 0.4792, 0.25, 0.114], ["S", "2e", 0.7312, 0.25, 0.77], ["S", "2e", 0.8056, 0.25, 0.256], ["S", "2e", 0.9179, 0.25, 0.5941]], "relaxed_in": "r²SCAN+rVV10", "starting_structure": "a calculated one from the Materials Project"}, "values": {"conductivity_W_per_m_K": 2.2, "conductivity_by_axis_W_per_m_K": {"a": 1.7, "b": 2.8, "c": 2.0}, "isotopically_pure_conductivity_W_per_m_K": 2.2, "conductivity_in_100_nm_grains_W_per_m_K": 1.6, "conductivity_by_axis_within_one_100_nm_grain_W_per_m_K": {"a": 1.2, "b": 2.2, "c": 1.4}, "frequency_below_which_heat_is_carried_in_100_nm_grains_cm-1": {"50%": 55, "90%": 106}, "percent_of_heat_by_the_lowest_three_branches_in_100_nm_grains": 49, "lattice_thermal_diffusivity_mm2_per_s": 1.2, "isochoric_heat_capacity_MJ_per_m3_K": 1.76, "heat_carriers": {"median_free_path_nm": 24, "median_speed_km_per_s": 2.1, "median_lifetime_ps": 9.3, "percent_of_heat_capacity_that_carries_half_the_heat": 0.87}, "frequency_below_which_heat_is_carried_cm-1": {"50%": 43, "90%": 99}, "percent_of_heat_by_frequency_cm-1": {"0 to 20": 9, "20 to 40": 35, "40 to 60": 22, "60 to 80": 15, "80 to 100": 9, "100 to 120": 5, "over 120": 5}, "percent_of_heat_by_branch": {"1": 17, "2": 19, "3": 23, "4": 3, "5": 3, "6": 5, "7 to 60": 29}, "modes_that_carry_the_most_heat": [{"branch": 3, "at": "q = (0, 0, 1/5)", "equivalent_wavevectors": 2, "frequency_cm-1": 30, "speed_km_per_s": 4.7, "lifetime_ps": 35, "percent_of_heat": 3.8}, {"branch": 3, "at": "q = (0, 1/13, 0)", "equivalent_wavevectors": 2, "frequency_cm-1": 30, "speed_km_per_s": 4.5, "lifetime_ps": 31, "percent_of_heat": 3.3}, {"branch": 3, "at": "q = (1/5, 0, 0)", "equivalent_wavevectors": 2, "frequency_cm-1": 29, "speed_km_per_s": 4.4, "lifetime_ps": 33, "percent_of_heat": 3.3}, {"branch": 3, "at": "q = (0, 1/13, 1/5)", "equivalent_wavevectors": 4, "frequency_cm-1": 40, "speed_km_per_s": 4.2, "lifetime_ps": 14, "percent_of_heat": 2.2}, {"branch": 3, "at": "q = (1/5, 1/13, −1/5)", "equivalent_wavevectors": 4, "frequency_cm-1": 43, "speed_km_per_s": 4.0, "lifetime_ps": 15, "percent_of_heat": 2.2}, {"branch": 1, "at": "q = (0, 0, 1/5)", "equivalent_wavevectors": 2, "frequency_cm-1": 14, "speed_km_per_s": 2.3, "lifetime_ps": 82, "percent_of_heat": 2.2}, {"branch": 3, "at": "q = (1/5, 0, −1/5)", "equivalent_wavevectors": 2, "frequency_cm-1": 34, "speed_km_per_s": 4.4, "lifetime_ps": 20, "percent_of_heat": 2.0}, {"branch": 3, "at": "q = (1/5, 1/13, 0)", "equivalent_wavevectors": 4, "frequency_cm-1": 38, "speed_km_per_s": 3.9, "lifetime_ps": 14, "percent_of_heat": 1.8}], "heat_capacity_weighted_anharmonic_linewidth_percent_of_frequency": 2.7, "cubic_forces_at_classical_thermal_displacements_percent_of_harmonic": 27, "four_phonon_percent_of_heat_carrying_phonons_scattering": 9, "tunnelling_percent_of_conductivity": 9}, "ground_state": {"method": "r²SCAN+rVV10", "program": "our DFT code", "energy_above_hull_meV_per_atom": 27, "magnetic_order_without_the_4f_moments_of_Pr_and_Tb": "antiferromagnetic"}, "notes_on_the_results": {"notes": ["The forces are those of the antiferromagnetic state that was calculated, at 0 K. Its spins then have less symmetry than the crystal, so the fit averages the force constants over their domains, and misses the harmonic forces by 1.5%. Heat that the spins carry is left out, and so is their scattering of phonons. That scattering would lower the lattice's part, above all where the spins are disordered.", "In r²SCAN+rVV10 the crystal has no gap, or one of under 0.1 eV. Heat that electrons carry, which is most of a good metal's, is left out, and so is their scattering of phonons. In our test, InAs, InSb and black phosphorus, whose calculated gaps are under 0.1 eV, came within 13% of their measured conductivities. Cu, TiC and θ-TaN came within 15% of the lattice's part in published calculations that have that scattering, but W was 4 times as high. Al was about 2 to 3.5 times as high as published even without it. TiN, HfN, TaC and NbC, which were checked for their high values, were 4 to 9 times as high as published lattice parts.", "The conductivity would be 9% higher without four-phonon scattering, and 1% lower in the relaxation-time approximation.", "Our own correction for the longest sound waves, which phono3py's mesh samples poorly, gives 13% of the conductivity.", "The grains' walls are taken to scatter every phonon. The conductivity in grains includes 0.20 W/(m K) of tunnelling, which was calculated again with the walls' scattering added to the modes' widths. The values by axis within one grain include tunnelling.", "Tunnelling isn't calculated again for the mean values without four-phonon scattering and with one isotope of each element, but is held at 0.20 W/(m K).", "By the fitted force constants, the lowest optical mode at Γ is 44 cm⁻¹, moving the atoms mostly along b, with 62% of its kinetic energy on Yb (47% on Yb1 and 15% on Yb2), 19% on S and 18% on Tb; and the lowest mode of the waves that double the cell, at q = (1/2, 0, 0), is 27 cm⁻¹, moving the atoms mostly along b, with 51% of its kinetic energy on Yb (50% on Yb1), 22% on S and 20% on Pr. Under 40 cm⁻¹ the fit can be off by tens of cm⁻¹, and can hide a weak instability. A mode can be low because its atoms are heavy, so these shares needn't show which atom is held most loosely.", "The 4f levels of Pr and Tb, which scatter phonons and hold heat in a real crystal, are left out.", "The fitted force constants give no imaginary phonon.", "Its stability wasn't tested further by a spectrum from frozen waves.", "The remaining notes are on the crystal's structure and ground state.", "The crystal's relaxation moved far from the starting structure.", "With an open 4f shell on Yb, the crystal may really have a gap: in our tests r²SCAN left none in NaYbS₂, to which HSE06 gave 2.2 eV."]}, "run_times": {"this_property": ["Drawing of randomly displaced supercells: 3 s on 4 vCPUs (AMD EPYC).", "Our DFT code, r²SCAN+rVV10 single point, 16 runs (spin-polarised): from 8.2 min (160 atoms, 2×2×2 k-mesh) to 92 min (200 atoms, 18 k-points) on 32 vCPUs (Intel Xeon), summing to 6.1 h.", "Our DFT code, r²SCAN+rVV10 single point, 24 runs (spin-polarised): from 3.8 min (160 atoms, 4 k-points) to 40 min (200 atoms, 2×2×2 k-mesh) on 16 vCPUs, summing to 5.6 h.", "phono3py and FourPhonon, phonon Boltzmann transport with three-phonon scattering and randomly sampled four-phonon processes, after a fit of force constants to given forces (20 atoms, 325 three-phonon q-points): 8.2 min on 16 vCPUs (AMD EPYC).", "Together these used 286 vCPU-hours."]}}